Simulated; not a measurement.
{"formula": "Y3Ru4Ge13", "space_group": "Pm-3n", "property": "surface energy and work function", "of": {"face": "(2 1 0)", "terminations": ["Ge (out of 3 Ge), with Ge at 0.23 Å and 4 Ge at 0.84 Å beneath it as cut", "2 Ge, with 2 Ge (out of 3 Ge) at 0.58 Å and Ge at 0.80 Å beneath it as cut"]}, "method": {"name": "r²SCAN on a slab", "program": "dft", "known_error": "In our r²SCAN tests, work functions were 0.2 eV too low on average and up to 0.7 (37 faces of 16 crystals), and five elements' mean surface energies within 21% of measurement; compounds' are untested."}, "notes": ["The surface stress is rough: in our test on one face of a metal, it went from 0.8 to 1.9 N/m with the mesh and the thickness.", "The cut isn't flat, but goes round some atoms.", "The cut breaks 15.5 Y–Ge (3.18 to 3.21 Å), 6.6 Ru–Ge (2.47 Å), 5.5 Ge–Ge (2.63 to 2.98 Å) and 4.4 Y–Ru (3.18 Å) bonds per nm², for the two new faces together.", "The slab's two sides differ, so its energy and stress are their means, and any pair of numbers is in the order of the terminations.", "The slab is bare and stoichiometric. A learned potential (PET-OMat) chose its cut and starting positions, from which r²SCAN relaxed it, with its middle held. A reconstruction may have been missed, and no other thickness was tried."], "caution": "Some of these results are doubtful; see the notes after them.", "structure": {"cell": {"a": 8.995}, "sites": [["Y", "6c", 0.25, 0, 0.5], ["Ru", "8e", 0.25, 0.25, 0.25], ["Ge", "2a", 0, 0, 0], ["Ge", "24k", 0, 0.1462, 0.297]], "relaxed_in": "r²SCAN", "starting_structure": "a calculated one from the Materials Project", "slab": {"atoms": 120, "thickness_A": 12.1, "surface_cell": {"a": 9.0, "b": 20.11, "gamma": 90.0}}}, "values": {"mean_surface_energy_J_per_m2": 1.12, "work_function_eV": [4.17, 4.26], "mean_tensile_surface_stress_averaged_over_directions_N_per_m": 0.6, "outer_atoms_move_out_from_slab_middle_A": [{"Ge": -0.21}, {"Ge": -1.03}]}, "ground_state": {"method": "r²SCAN", "program": "dft", "energy_above_hull_meV_per_atom": 62, "magnetic_order": "none"}, "notes_on_the_results": {"notes": ["Relaxing forms new Ge–Ge bonds of 2.53 Å in place of severed ones.", "It moves Ge atoms by up to 1.4 Å, so the values are of a face that has rearranged, and may no longer end as it was cut.", "Another cut of this face gives 1.14 J/m², as the mean of its two sides."]}, "run_times": {"this_property": ["The learned potential PET-OMat, first guess at the structure, which DFT may not use (40 atoms): 9 s on 4 vCPUs (AMD EPYC).", "The learned potential PET-OMat, screening and relaxations of candidate slabs, 5 runs: from 10 s (at most 112 atoms) to 3.9 min (at most 143 atoms, 1 face) on 16 vCPUs, summing to 12 min.", "r²SCAN relaxation in a fixed cell, 6 runs (cell with vacuum): from 92 s (80 atoms, 15 k-points, 7 steps) to 40 min (120 atoms, 10 k-points, 11 steps) on 16 vCPUs, summing to 86 min.", "r²SCAN single point, 9 runs: from 85 s (40 atoms, 392 k-points) to 8.9 min (120 atoms, 21 k-points, cell with vacuum) on 16 vCPUs, summing to 36 min.", "Together these used 36 vCPU-hours.", "These runs were for 6 cuts of its faces together."]}}